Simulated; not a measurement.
{"formula": "Sr3Ga3TaSi2O14", "space_group": "P321", "property": "the electronic and static permittivities, Born charges and optical vibrations at Γ", "method": {"name": "the dielectric response, starting from the crystal as relaxed in r²SCAN+D4", "program": "our DFT code", "run_in": "r²SCAN+D4", "as_run": ["Our DFT code calculated the response to a field by perturbation theory in r²SCAN, and the vibrations at Γ from displacements in r²SCAN+D4, for the relaxed crystal."], "by_quantity": ["birefringence: r²SCAN, of the electrons alone, at long wavelengths; in size", "electronic permittivity: r²SCAN", "refractive index: r²SCAN, of the electrons alone, at long wavelengths"], "in_general": "Perturbation theory gives the electronic permittivity and, except in most magnets, the Born charges. Where it can't take the ground state's functional, another stands in. Harmonic vibrations give the ions' part. Against measurements, r²SCAN's electronic permittivity was typically 5% off (HSE06's 2%), at worst 31% high or 66% low, and the top frequency 3%. Across 120 crystals, r²SCAN's static permittivity was typically 4% off below 20, and 21% above. Our DFT code gives the electrons' response and force constants. A repeat uses VASP. Our own scripts take slopes where runs give only forces or Berry phases, impose symmetry and sum rules, find the modes, and apply Gonze and Lee's formulas."}, "notes": ["Our DFT code calculated the response to a field by perturbation theory in r²SCAN, and the vibrations at Γ from displacements in r²SCAN+D4, for the relaxed crystal."], "values": {"electronic_permittivity": "3.23 (in r²SCAN)", "static_permittivity": 13.7, "refractive_index": "1.798 (in r²SCAN)", "birefringence": "0.059 (in r²SCAN)", "lowest_optical_vibration_at_Γ_in_cm⁻¹": 63, "highest_vibration_at_Γ_without_the_longitudinal_shift_in_cm⁻¹": 1003, "highest_vibration_at_Γ_with_the_longitudinal_shift_in_cm⁻¹": 1038}, "structure": {"cell": {"a": 8.277, "c": 5.069}, "sites": [["Sr", "3e", 0.4289, 0, 0], ["Ga", "3f", 0.7463, 0, 0.5], ["Ta", "1a", 0, 0, 0], ["Si", "2d", "1/3", "2/3", 0.5362], ["O", "2d", "1/3", "2/3", 0.2214], ["O", "6g", 0.094, 0.2221, 0.2314], ["O", "6g", 0.1669, 0.6932, 0.6702]], "relaxed_in": "r²SCAN+D4", "starting_structure": "a measured one from the Crystallography Open Database"}, "notes_on_the_results": {"notes": ["Electronic permittivity ε∞, with the ions held: 3.16 in the plane of a and b and 3.37 along c, with a mean of 3.23. Well below the gap and above the vibrations, the mean gives a refractive index of 1.798, and the birefringence is 0.059, with the higher index for a field along c.", "Born charges in e, as means over directions, with their range over an element's sites: Sr +2.52, Ga +2.97, Ta +5.92, Si +3.12, O −2.20 to −1.82.", "Static permittivity, with the ions free and the cell held: 11.3 in the plane of a and b and 18.4 along c, with a mean of 13.7. Of the 10.4 that the ions add to the mean, 2.42 comes from the vibration at 63 cm⁻¹ (kinetic energy 70% O and 21% Sr) and 2.06 from that at 185 cm⁻¹ (56% O, 24% Ga and 14% Sr). The polar vibrations' mean frequency, weighted by what each adds and taken over inverse squares, is 108 cm⁻¹.", "Optical vibrations at Γ, without the longitudinal shift, run from 63 to 1003 cm⁻¹, and number 66. The lowest one's kinetic energy is 70% O and 21% Sr, and the highest one's 57% O and 43% Si. With the field that a long polar wave brings, the highest frequency in any direction is 1038 cm⁻¹."]}, "run_times": {"this_calculation": ["Our DFT code, r²SCAN+D4 finite-difference Γ-point phonons with their ground state (23 atoms, 36 k-points): 69 s on 16 vCPUs (AMD EPYC).", "Our DFT code, r²SCAN DFPT permittivity and Born charges with their ground state (23 atoms, 36 k-points, 36-point k-mesh for the density and further k-points of its own for the field's response): 15 s on 16 vCPUs (AMD EPYC).", "Together these used 22 vCPU-minutes."]}}